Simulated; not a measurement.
{"conductor": "MoSi2 (C11b)", "space_group": "I4/mmm (139)", "shape": "a free-standing (110) film", "atoms_in_the_bare_cut's_repeat": "Mo10Si20", "nominal_thickness_nm_at_r²SCAN's_lattice": 2.27, "series": ["The (110) films of MoSi2 (C11b)"], "about": "The ballistic conductance counts the channels that are open along the current, with the atoms at rest. It's the most that this perfect periodic structure could pass, with ideal contacts, and isn't a resistivity: a real line conducts far less once it's longer than a mean free path, and roughness can scatter its surface's states most.", "method": "Plane-wave PAW DFT in VASP, in r²SCAN, PBEsol, RPBE and PBEsol+SOC, at 450 eV, with the datasets Si and Mo_pv, about 15 Å of vacuum and no dipole correction. The structure is r²SCAN's, and in PBEsol and RPBE it's scaled evenly to that method's own bulk volume, without being relaxed again. PBEsol+SOC adds spin–orbit coupling to PBEsol's converged potential, without further self-consistency. The self-consistent run, which gives the work function, has a Gaussian smearing of 0.06 eV, and k-points that span 60 Å or more. In its fixed potential we took the bands and their slopes at 583 k-points in r²SCAN, on a mesh that is 2 times as fine near the Fermi level. Our own script then continued each level linearly across its cell of that mesh, found the chemical potential at 300 K, and averaged the number of open channels over the electrons' energies. The bulk's values are calculated likewise, along the same direction. The nominal thickness is that of a layer that holds the conductor's atoms at the bulk's mean volume for an atom. The excess energy is at 0 K, over as much of the bulk crystal as its atoms make. 1 fΩ m² is 10⁻¹⁵ Ω m², and one quantum is 77.5 µS.", "structure_found_by": "It's a flat cut through the crystal. It keeps r²SCAN's bulk lattice along its plane, in the shortest repeat. PBEsol relaxed all its atoms, both as cut and from a shaken start with no symmetry. The shaken one ended no lower, to within 9 meV, so r²SCAN then relaxed the other. Longer repeats and other packings weren't searched, so it needn't be the lowest form, and a real film might reconstruct or break up. r²SCAN's relaxation has 0.1 eV of smearing, and k-points that span 40 Å or more. With those it also tried a start with parallel moments and one with mixed signs. No moment of 0.1 μB stayed that lowers the cell by 3 meV, so the final runs start with no spin.", "tests": "Our sums gave free electrons' exact conductance within 1% in one, two and three dimensions, but they can miscount at a node or a small gap, usually upwards, unless the mesh there is very fine. Several metals' bulk conductances are within about 1% of those that a second code, our DFT code, gave by another method, and CoSi's and CuAl2's within 3%. A finer mesh moved most tested bulks' by at most about 1%. In seven films, of Cu, Ru, Mo, NiAl, MoP, CoSi and NbAs, a cutoff of 600 eV, 5 Å more vacuum, denser k-points or a finer mesh for the bands moved r²SCAN's conductance by at most 1.1%, its excess energy by 0.4% and its work function by 0.03 eV (0.7%). ", "lab_check": "The conductance hasn't been checked against measurements. The work functions missed our check, on 24 clean faces of ten elements, in films of 1.5 nm or more, against Derry, Kern and Worth's recommended values (as arXiv:1902.07811 quotes them). On average r²SCAN's were 0.28 eV (5.9%) off, PBEsol's 0.20 eV (4.2%) and RPBE's 0.41 eV (8.7%), mostly too low, where our mark was 5%. Their changes between faces were 38 to 43% off, against a mark of 35%, though about 89% had the right sign.", "results": {"r²SCAN": {"ballistic_conductance_along": {"[1-1-1]": {"in_quanta_of_2e2_over_h_per_nm_of_width": 7.09, "per_area_of_the_cross_section_per_fOhm_m2": 0.242, "the_bulk's_per_fOhm_m2": 0.135, "over_the_bulk's": 1.79, "quanta_with_the_chemical_potential_shifted_by_eV": {"-0.2": 5.14, "-0.1": 5.19, "+0.1": 8.04, "+0.2": 7.45}, "conductivity_over_the_bulk's_if_all_states_had_one_lifetime": 1.04}, "[1-10]": {"in_quanta_of_2e2_over_h_per_nm_of_width": 7.42, "per_area_of_the_cross_section_per_fOhm_m2": 0.254, "the_bulk's_per_fOhm_m2": 0.113, "over_the_bulk's": 2.25, "quanta_with_the_chemical_potential_shifted_by_eV": {"-0.2": 4.34, "-0.1": 4.38, "+0.1": 10.1, "+0.2": 9.98}, "conductivity_over_the_bulk's_if_all_states_had_one_lifetime": 1.28}}, "density_of_states_at_the_chemical_potential_per_eV_and_atom_of_the_conductor": 0.27, "the_bulk's_density_of_states": 0.0679, "work_function_eV": 4.05, "excess_energy_eV_per_atom": 0.17, "excess_energy_per_nominal_surface_J_m2": 2.3}, "PBEsol": {"lengths_scaled_by": 0.9975, "ballistic_conductance_along": {"[1-1-1]": {"in_quanta_of_2e2_over_h_per_nm_of_width": 8.02, "per_area_of_the_cross_section_per_fOhm_m2": 0.275, "the_bulk's_per_fOhm_m2": 0.156, "over_the_bulk's": 1.77, "quanta_with_the_chemical_potential_shifted_by_eV": {"-0.2": 6.0, "-0.1": 6.01, "+0.1": 8.69, "+0.2": 7.97}, "conductivity_over_the_bulk's_if_all_states_had_one_lifetime": 1.07}, "[1-10]": {"in_quanta_of_2e2_over_h_per_nm_of_width": 8.81, "per_area_of_the_cross_section_per_fOhm_m2": 0.302, "the_bulk's_per_fOhm_m2": 0.122, "over_the_bulk's": 2.48, "quanta_with_the_chemical_potential_shifted_by_eV": {"-0.2": 5.05, "-0.1": 5.21, "+0.1": 10.8, "+0.2": 10.3}, "conductivity_over_the_bulk's_if_all_states_had_one_lifetime": 1.54}}, "density_of_states_at_the_chemical_potential_per_eV_and_atom_of_the_conductor": 0.29, "the_bulk's_density_of_states": 0.0801, "work_function_eV": 4.22, "excess_energy_eV_per_atom": 0.18, "excess_energy_per_nominal_surface_J_m2": 2.45}, "RPBE": {"lengths_scaled_by": 1.0085, "ballistic_conductance_along": {"[1-1-1]": {"in_quanta_of_2e2_over_h_per_nm_of_width": 7.52, "per_area_of_the_cross_section_per_fOhm_m2": 0.255, "the_bulk's_per_fOhm_m2": 0.145, "over_the_bulk's": 1.76, "quanta_with_the_chemical_potential_shifted_by_eV": {"-0.2": 5.91, "-0.1": 5.61, "+0.1": 8.28, "+0.2": 7.72}, "conductivity_over_the_bulk's_if_all_states_had_one_lifetime": 1.05}, "[1-10]": {"in_quanta_of_2e2_over_h_per_nm_of_width": 7.82, "per_area_of_the_cross_section_per_fOhm_m2": 0.265, "the_bulk's_per_fOhm_m2": 0.116, "over_the_bulk's": 2.29, "quanta_with_the_chemical_potential_shifted_by_eV": {"-0.2": 5.0, "-0.1": 4.68, "+0.1": 10.1, "+0.2": 9.86}, "conductivity_over_the_bulk's_if_all_states_had_one_lifetime": 1.39}}, "density_of_states_at_the_chemical_potential_per_eV_and_atom_of_the_conductor": 0.289, "the_bulk's_density_of_states": 0.0802, "work_function_eV": 3.99, "excess_energy_eV_per_atom": 0.152, "excess_energy_per_nominal_surface_J_m2": 2.02}, "PBEsol+SOC": {"lengths_scaled_by": 0.9975, "ballistic_conductance_along": {"[1-1-1]": {"in_quanta_of_2e2_over_h_per_nm_of_width": 7.65, "per_area_of_the_cross_section_per_fOhm_m2": 0.262, "the_bulk's_per_fOhm_m2": 0.155, "over_the_bulk's": 1.69, "quanta_with_the_chemical_potential_shifted_by_eV": {"-0.2": 5.99, "-0.1": 5.67, "+0.1": 8.53, "+0.2": 7.94}, "conductivity_over_the_bulk's_if_all_states_had_one_lifetime": 0.992}, "[1-10]": {"in_quanta_of_2e2_over_h_per_nm_of_width": 8.28, "per_area_of_the_cross_section_per_fOhm_m2": 0.284, "the_bulk's_per_fOhm_m2": 0.121, "over_the_bulk's": 2.35, "quanta_with_the_chemical_potential_shifted_by_eV": {"-0.2": 5.03, "-0.1": 4.89, "+0.1": 10.6, "+0.2": 10.3}, "conductivity_over_the_bulk's_if_all_states_had_one_lifetime": 1.38}}, "density_of_states_at_the_chemical_potential_per_eV_and_atom_of_the_conductor": 0.283, "the_bulk's_density_of_states": 0.08}}, "agreement_on_the_conductance_per_area": {"[1-1-1]": {"range_across_methods_as_percent_of_their_mean": 13, "it_is": "above the bulk's in every method"}, "[1-10]": {"range_across_methods_as_percent_of_their_mean": 18, "it_is": "above the bulk's in every method"}}, "inside_the_film": {"about": "In r²SCAN. The shares of the conductance along [1-1-1] weigh each state by its projections on the atoms' spheres, which favour d orbitals.", "layers": 10, "spacings_of_the_top_layers_in_the_bulk_and_here_A": [[2.265, 2.219], [2.265, 2.272], [2.265, 2.263]], "percent_of_the_conductance_by_layer_from_the_top": [["MoSi2", 29.8], ["MoSi2", 6.2], ["MoSi2", 5.3], ["MoSi2", 4.6], ["MoSi2", 4.1], ["MoSi2", 4.1], ["MoSi2", 4.6], ["MoSi2", 5.3], ["MoSi2", 6.2], ["MoSi2", 29.8]]}, "structure_in_r²SCAN": {"repeat_A": [[4.5187, 0.0, 0.0], [2.2478, 3.9199, 0.0]], "currents'_directions": {"[1-1-1]": [1.0, 0.0, 0.0], "[1-10]": [0.501, -0.865, 0.0]}, "atoms_A": [["Si", 1.101, 0.638, 7.521], ["Si", 5.665, 3.282, 7.521], ["Mo", 3.383, 1.96, 7.6], ["Si", 4.495, 2.604, 9.752], ["Si", 2.272, 1.316, 9.752], ["Mo", 0.0, 0.0, 9.795], ["Si", 1.119, 0.648, 12.037], ["Si", 5.647, 3.271, 12.037], ["Mo", 3.383, 1.96, 12.043], ["Si", 4.5, 2.607, 14.3], ["Si", 2.267, 1.313, 14.3], ["Mo", 0.0, 0.0, 14.305], ["Si", 1.116, 0.647, 16.567], ["Si", 5.65, 3.273, 16.567], ["Mo", 3.383, 1.96, 16.568], ["Si", 4.499, 2.606, 18.833], ["Si", 2.267, 1.313, 18.833], ["Mo", 0.0, 0.0, 18.832], ["Si", 1.116, 0.647, 21.1], ["Si", 5.65, 3.273, 21.1], ["Mo", 3.383, 1.96, 21.095], ["Si", 4.503, 2.608, 23.363], ["Si", 2.264, 1.312, 23.363], ["Mo", 0.0, 0.0, 23.357], ["Si", 1.111, 0.644, 25.648], ["Si", 5.655, 3.276, 25.648], ["Mo", 3.383, 1.96, 25.605], ["Si", 4.485, 2.598, 27.879], ["Si", 2.282, 1.322, 27.879], ["Mo", 0.0, 0.0, 27.8]]}, "run_times": ["r²SCAN relaxation of a bulk crystal, in VASP, 2 runs (3 atoms): 66 to 120 s each on 16 vCPUs (AMD EPYC).", "r²SCAN bands of a bulk crystal, in VASP (3 atoms): 1,870 s on 32 vCPUs (AMD EPYC).", "PBEsol relaxation of a bulk crystal, in VASP, 2 runs (3 atoms): 22 to 82 s each on 16 vCPUs (AMD EPYC).", "PBEsol bands of a bulk crystal, in VASP (3 atoms): 636 s on 32 vCPUs (AMD EPYC).", "RPBE relaxation of a bulk crystal, in VASP, 2 runs (3 atoms): 21 to 88 s each on 16 vCPUs (AMD EPYC).", "RPBE bands of a bulk crystal, in VASP (3 atoms): 575 s on 32 vCPUs (AMD EPYC).", "PBEsol bands with spin–orbit coupling of a bulk crystal, in VASP (3 atoms): 6,465 s on 32 vCPUs (AMD EPYC).", "PBEsol relaxation of a film, in VASP, 2 runs (30 atoms): 557 to 950 s each on 32 vCPUs (AMD EPYC).", "r²SCAN relaxation of a film, in VASP (30 atoms): 1,395 s on 32 vCPUs (AMD EPYC).", "r²SCAN single point of a film, in VASP, 2 runs (30 atoms): 1,771 to 2,084 s each on 32 vCPUs (Intel Xeon).", "r²SCAN bands of a film, in VASP (30 atoms): 10,245 s on 32 vCPUs (Intel Xeon).", "r²SCAN single point of a bulk crystal, in VASP (3 atoms): 159 s on 16 vCPUs (Intel Xeon).", "PBEsol bands of a film, in VASP (30 atoms): 1,931 s on 32 vCPUs (Intel Xeon).", "PBEsol single point of a bulk crystal, in VASP (3 atoms): 127 s on 16 vCPUs (AMD EPYC).", "RPBE bands of a film, in VASP (30 atoms): 2,315 s on 32 vCPUs (AMD EPYC).", "RPBE single point of a bulk crystal, in VASP (3 atoms): 90 s on 16 vCPUs (Intel Xeon).", "PBEsol bands with spin–orbit coupling of a film, in VASP (30 atoms): 22,626 s on 32 vCPUs (Intel Xeon)."]}